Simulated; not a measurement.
{"formula": "MnGeO4", "space_group": "Cmmm", "property": "surface energy and band edges", "of": {"face": "(1 0 0)", "termination": "O, with MnGeO2 at 1.20 Å beneath it as cut"}, "method": {"name": "r²SCAN+U (U = 1.7 eV on Mn) on a slab, with HSE06 for the band edges that are marked so", "program": "dft", "known_error": "Magnets with a gap are untested, and on ten faces of other crystals ionisation energies were on average 0.8 eV too low in r²SCAN and 0.4 eV off in HSE06, and up to 1.7 and 1.1 too low. No slab in those tests had a U."}, "notes": ["The slab was started in the crystal's magnetic order, and no other was tried at the face.", "The band edges are the crystal's own, and leave out the face's states in the gap.", "The moments are sizes, for each element's outermost atoms, however deep those lie. Each is within a sphere whose radius is about 0.4 of its atom's shortest bond, so a change in that bond at the face changes the value by that alone.", "The cut breaks 11.1 Mn–O (1.90 Å) bonds per nm², for the two new faces together.", "With a U, the d or f electrons at a face may have several states, and no other was sought.", "The slab is bare and stoichiometric. A learned potential (PET-OMat) chose its cut and starting positions, from which r²SCAN+U relaxed it, with its middle held. A reconstruction may have been missed.", "The remaining notes are on the crystal's structure and ground state.", "In our tests on oxides, the gap in r²SCAN with a U missed measured ones by 0.5 eV on average, and was about as often too wide as too narrow.", "r²SCAN+U can choose the wrong magnetic order, or give one to a crystal that really has none."], "values": {"surface_energy_J_per_m2": 1.33, "ionisation_energy_eV": 8.0, "electron_affinity_eV": 6.99, "ionisation_energy_hse06_eV": 9.06, "electron_affinity_hse06_eV": 6.9, "gap_at_face_eV": 0.28, "filled_surface_states_above_valence_top_eV": 0.21, "empty_surface_states_below_conduction_bottom_eV": 0.52, "tensile_surface_stress_averaged_over_directions_N_per_m": 0.7, "outer_atoms_move_out_from_slab_middle_A": {"O": 0.03}, "moment_within_spheres_of_topmost_atoms_μB": {"Mn": 2.61}, "their_moment_within_spheres_in_the_crystal_μB": {"Mn": 2.57}}, "structure": {"cell": {"a": 6.216, "b": 6.245, "c": 2.875}, "sites": [["Mn", "2a", 0, 0, 0], ["Ge", "2c", 0.5, 0, 0.5], ["O", "4g", 0.3064, 0, 0], ["O", "4j", 0, 0.1948, 0.5]], "relaxed_in": "r²SCAN+U (U = 1.7 eV on Mn)", "starting_structure": "a guess, made by putting other elements into another crystal's structure, and relaxing or resizing it with learned potentials", "slab": {"atoms": 36, "thickness_A": 18.6, "surface_cell": {"a": 2.88, "b": 6.24, "gamma": 90.0}}}, "ground_state": {"method": "r²SCAN+U", "program": "dft", "energy_above_hull_meV_per_atom": 0, "magnetic_order": "antiferromagnetic"}, "run_times": {"this_property": ["The learned potential PET-OMat, first guess at the structure, which DFT may not use (12 atoms): 9 s on 4 vCPUs (AMD EPYC).", "The learned potential PET-OMat, screening and relaxations of candidate slabs, 3 runs (at most 96 atoms): from 38 s (1 face) to 6.5 min (13 faces) on 16 vCPUs, summing to 8.8 min.", "r²SCAN+U relaxation in a fixed cell, 6 runs (spin-polarised, cell with vacuum): from 15 s (24 atoms, 18 k-points, 5 steps) to 2.5 min (60 atoms, 24 k-points, 6 steps) on 16 vCPUs (Intel Xeon), summing to 5.0 min.", "r²SCAN+U single point, 8 runs (spin-polarised, cell with vacuum): from 18 s (24 atoms, 50 k-points) to 79 s (36 atoms, 50 k-points) on 16 vCPUs (Intel Xeon), summing to 6.9 min.", "r²SCAN+U single point, 6 runs (spin-polarised): from 7 s (12 atoms, 126 k-points) to 40 s (12 atoms, 300 k-points) on 4 vCPUs (Intel Xeon), summing to 2.8 min.", "r²SCAN+U single point with band energies, 3 runs (bands at 34 k-points, spin-polarised, cell with vacuum): from 55 s (36 atoms, 50 k-points) to 2.0 min (60 atoms, 40 k-points) on 16 vCPUs (Intel Xeon), summing to 3.8 min.", "r²SCAN+U single point with band energies (12 atoms, 72 k-points, bands at 1 k-point, spin-polarised): 6 s on 4 vCPUs (Intel Xeon).", "HSE06 single point, 4 runs (spin-polarised): from 27 s (12 atoms, 72 k-points) to 8.5 min (36 atoms, 12 k-points, cell with vacuum) on 16 vCPUs (Intel Xeon), summing to 15 min.", "Together these used 11 vCPU-hours.", "These runs were for 3 cuts of its faces together."]}}